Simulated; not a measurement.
{"formula": "Li3NdSe3", "space_group": "R-3", "property": "effective masses", "method": {"name": "r²SCAN without spin–orbit coupling or phonons, as the bare bands' conductivity masses, averaged over each edge's carriers at 300 K", "program": "Our DFT code and BoltzTraP2 26.3.1", "known_error": "We have no test with 4f electrons in the core, and in our tests against HSE06 with spin–orbit coupling, r²SCAN's mean masses were 8% off for the electrons of 12 semiconductors and 13% off for the holes of nine, which were mostly too light."}, "notes": ["A carrier's mass is the harmonic mean over directions.", "The distance to the next band is the least at one k-point, among the states within 0.1 eV of the edge.", "Real 4f levels, which are left out, can lie within the gap, and then take the place of a band edge.", "Coordinates of k are in the reciprocal axes of the conventional cell.", "The remaining notes are on the crystal's structure and ground state.", "Nd is calculated as trivalent, with its 4f electrons held in the core, so their moment and levels are left out. Its PAW file is pslibrary's, regenerated with an added f projector that was set by agreement with VASP.", "The gap in r²SCAN is usually too narrow, but the 4f levels that are left out, above all Pr's and Tb's, can really lie inside a wide gap, and make the real one narrower still."], "structure": {"cell": {"a": 7.404, "c": 20.652}, "sites": [["Li", "18f", 0.0085, 0.3104, 0.1224], ["Nd", "6c", 0, 0, 0.3338], ["Se", "18f", 0.0035, 0.3596, 0.915]], "relaxed_in": "r²SCAN", "starting_structure": "a calculated one from the Alexandria database"}, "values": {"electron_mass_mₑ": 1.1, "electron_masses_by_direction_mₑ": {"in the ab plane": 0.83, "along c": 3.4}, "electron_density_of_states_mass_mₑ": 3.3, "effective_density_of_conduction_states_at_300_K_per_cm3": 1.5e+20, "conduction_bottom_at": "zone-boundary point k = (0.5, 0, 0.5)", "distance_to_the_next_conduction_band_eV": 0.14, "hole_mass_mₑ": 0.86, "hole_masses_by_direction_mₑ": {"in the ab plane": 1.8, "along c": 0.42}, "hole_density_of_states_mass_mₑ": 1.1, "effective_density_of_valence_states_at_300_K_per_cm3": 2.8e+19, "valence_top_at": "Γ", "distance_to_the_next_valence_band_eV": 0.02}, "ground_state": {"method": "r²SCAN", "program": "our DFT code", "energy_above_hull_meV_per_atom": 14, "magnetic_order_without_4f_moments": "none"}, "run_times": {"this_property": ["Our DFT code, r²SCAN single point with band energies, 2 runs (14 atoms, 3×3×3 k-mesh): 19 s (bands at 35 k-points) and 21 s (bands at 38 k-points) on 4 vCPUs (Intel Xeon).", "Our DFT code, r²SCAN single point with band energies, 4 runs (14 atoms, 3×3×3 k-mesh): from 11 s (bands at 267 k-points) to 31 s (bands at 320 k-points) on 16 vCPUs (Intel Xeon), summing to 74 s.", "BoltzTraP2, band interpolation and Boltzmann transport (14 atoms, 8 bands, 564 irreducible k-points): 35 s on 4 vCPUs (Intel Xeon).", "Together these used 25 vCPU-minutes."]}}